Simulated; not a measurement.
{"formula": "TbCo2Ge2", "space_group": "I4/mmm", "property": "magnetic ordering temperature, exchange couplings and magnons", "method": {"name": "r²SCAN linear response, with a classical Monte Carlo", "program": "Our DFT code and UppASD 6.0.2"}, "notes": ["The spins are turned slightly, with all the electrons free to relax, and the energy is mapped on E = −Σ J e·e over pairs of unit vectors, so a positive J favours parallel spins.", "The Curie–Weiss temperature is much rougher than an ordering temperature, and can have the wrong sign where couplings compete.", "A coupling's neighbours are the number of such pairs that an atom of its first site has, on average.", "The remaining notes are on the crystal's structure and ground state.", "Tb is calculated as trivalent, with its 4f electrons held in the core, so their moment and levels are left out. Its PAW file is pslibrary's, regenerated with an added f projector that was set by agreement with VASP.", "r²SCAN can give a metal moments that are too large, or that the real one lacks, and can choose the wrong order."], "caution": "Some of these results are doubtful; see the notes after them.", "values": {"neel_temperature_without_4f_moments_K": 127, "mean_field_temperature_without_4f_moments_K": 183, "curie_weiss_temperature_without_4f_moments_K": -258, "model_keeps_the_order": true, "magnon_bandwidth_meV": 224, "fastest_magnon_speed_km_per_s": 96, "slowest_magnon_speed_km_per_s": 34, "mean_spins_with_what_they_induce_μB": {"Co": 0.83}, "chief_couplings": [{"pair": "Co–Co", "distance_Å": 2.83, "neighbours": 2, "spins": "opposed", "J_meV": -19.7}, {"pair": "Co–Co", "distance_Å": 2.83, "neighbours": 2, "spins": "parallel", "J_meV": -1.3}, {"pair": "Co–Co", "distance_Å": 4.01, "neighbours": 4, "spins": "opposed", "J_meV": -8.1}, {"pair": "Co–Co", "distance_Å": 4.92, "neighbours": 2, "spins": "opposed", "J_meV": 0.9}, {"pair": "Co–Co", "distance_Å": 5.68, "neighbours": 2, "spins": "parallel", "J_meV": 4.5}, {"pair": "Co–Co", "distance_Å": 5.68, "neighbours": 2, "spins": "parallel", "J_meV": -2.7}, {"pair": "Co–Co", "distance_Å": 5.68, "neighbours": 8, "spins": "half opposed", "J_meV": 0.4}, {"pair": "Co–Co", "distance_Å": 6.34, "neighbours": 4, "spins": "parallel", "J_meV": 2.3}, {"pair": "Co–Co", "distance_Å": 6.34, "neighbours": 8, "spins": "half opposed", "J_meV": -1.2}, {"pair": "Co–Co", "distance_Å": 6.34, "neighbours": 4, "spins": "parallel", "J_meV": 1.0}, {"pair": "Co–Co", "distance_Å": 8.02, "neighbours": 4, "spins": "parallel", "J_meV": -0.43}, {"pair": "Co–Co", "distance_Å": 8.02, "neighbours": 8, "spins": "parallel", "J_meV": -0.31}, {"pair": "Co–Co", "distance_Å": 8.02, "neighbours": 8, "spins": "opposed", "J_meV": 0.03}]}, "structure": {"cell": {"a": 4.008, "c": 9.843}, "sites": [["Tb", "2a", 0, 0, 0], ["Co", "4d", 0, 0.5, 0.25], ["Ge", "4e", 0, 0, 0.3693]], "relaxed_in": "r²SCAN", "starting_structure": "a measured one from the Crystallography Open Database"}, "measured": ["The measured magnetic order of its Tb atoms is antiferromagnetic, by neutron diffraction, at low temperature (quoted by Kong et al., arXiv:1311.3321, 2013). The calculation holds the 4f electrons of Tb in the core, and so leaves out their moments.", "The measured Néel temperature of its Tb atoms is about 33 K, by magnetic susceptibility, on a single crystal (Kong et al., arXiv:1311.3321, 2013). The calculation holds the 4f electrons of Tb in the core, and so leaves out their moments.", "The measured Weiss temperature is −33 ± 5 K, from the magnetic susceptibility, on a single crystal (Kong et al., arXiv:1311.3321, 2013). The calculation holds the 4f electrons of Tb in the core, and so leaves out their moments.", "A real order can be non-collinear, or repeat over a longer distance than any of the few arrangements that are calculated.", "A measured Weiss temperature is the intercept of a fit, and depends on the range that is fitted and on the crystal field as well as on the exchange."], "ground_state": {"method": "r²SCAN", "program": "our DFT code", "energy_above_hull_meV_per_atom": 0, "magnetic_order_without_4f_moments": "antiferromagnetic"}, "notes_on_the_results": {"notes": ["In this calculation it is a metal. The 4f spins of Tb are left out, since those electrons are held in the core. So these results are for the other spins alone. In the real crystal the 4f spins couple to those, which can change the order, its temperature and its magnons, most where the other spins' own couplings are weak.", "All of one atom's couplings add up to: Co +80.6 meV. In such a sum each counts as positive where it favours this order. The model fades them out between 12 and 24 Å, and each sum is of the faded ones, though the chief couplings are given whole. Pairs that the crystal's symmetry relates have different couplings in this order, which no Heisenberg model on a rigid lattice would give. One cause may be that the order strains the cell, so that the pairs' lengths differ from those listed by up to 0.06 Å. The couplings are therefore averaged for all but the magnons, and then add up to: Co +47.2 meV. In the model, parallel spins lie 57 meV per spin above this order, with the structure held.", "In the model this order is stable against every small turn, so no spiral, canting or other order lies lower.", "Moments this small change their size as they turn, which the model leaves out, so the temperatures may be wrong by a factor of two or more. Couplings that oppose this order cancel 49% of those that favour it. The Monte Carlo's figure is sensitive to errors in that share.", "The magnons are from linear spin-wave theory without anisotropy. The higher magnons would be broadened by the electrons' spin flips. The model holds these small moments at a fixed size, so its magnons may be far off.", "The response is on a k-mesh of 675 points, with a smearing of 0.1 eV.", "A metal's distant couplings converge slowly. In our test on 142 metals of up to 16 atoms, by the force theorem, a k-mesh 1.5 times as fine, with the couplings faded out by 36 Å, changed the mean-field temperature by a median 1%. It changed those stiffnesses and magnon speeds that we would give as values by a median 3%, and one in ten by over 14%, and it reversed the order's stability against small turns in 9 of the metals.", "The remaining notes are on the crystal's structure and ground state.", "In its magnetic order, a distortion strains the crystal by up to 1.1%, which is averaged out in the structure that is given."]}, "run_times": {"this_property": ["Our DFT code, r²SCAN single point (10 atoms, 90 k-points, spin-polarised, light settings): 9 s on 4 vCPUs (AMD EPYC).", "Our DFT code, r²SCAN single point with exchange couplings (10 atoms, 675 k-points, spin-polarised): 4.7 min on 16 vCPUs (Intel Xeon).", "UppASD, classical Heisenberg Monte Carlo temperature scan with the model's ground state and spin waves (4 spins and 2,888 couplings per cell, supercells of some thousands of spins): 5.3 min on 4 vCPUs (AMD EPYC).", "Together these used 96 vCPU-minutes."]}}